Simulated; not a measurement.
{"property": "XPS core-level shifts at a defect", "host": "Hf₀.₅Zr₀.₅O₂ in hafnia's polar orthorhombic form, with Hf and Zr in alternate (001) planes", "formula": "HfZrO4", "space_group": "Pc", "defect": "La on a site of Hf next to Ti on a site of Hf", "symbol": "La_Hf–Ti_Hf(-1)", "charge": -1, "series": ["Core-level shifts of Ti in Hf₀.₅Zr₀.₅O₂ in hafnia's polar orthorhombic form, with Hf and Zr in alternate (001) planes", "Core-level shifts of the host's atoms around a guest on a site of Hf next to Ti on a site of Hf in Hf₀.₅Zr₀.₅O₂ in hafnia's polar orthorhombic form, with Hf and Zr in alternate (001) planes"], "method": "Every value is calculated by DFT, and not measured, in the plane-wave PAW program VASP 6.6.1. The cell has 144 sites, on a lattice from r²SCAN in our DFT code, with one mean-value k-point, a cutoff of 410 eV and the PAW files Hf_sv_GW, La, O, Ti_sv and Zr_sv. The start is the lowest state of this charge in an earlier search of many sites, shapes and spins, in r²SCAN and HSE06. Its relaxation is in the meta-GGA r²SCAN, as a closed shell. That state's bonds, charges and core levels are used to choose at most three atoms, within 5.5 Å of the defect. On that structure, r²SCAN, the screened hybrid HSE06 and the GGA PBEsol give each one's binding energy as the difference of two total energies (ΔSCF), without and with a whole core hole. Its electron leaves the cell, the valence electrons relax, and the atoms and the other core electrons are held. The hole has no spin, and there is no spin–orbit coupling. Such an energy holds a constant of the PAW file, so only its shift is given, from a reference in the same supercell. Our own code aligns each cell with the perfect one by its far atoms' core levels, and takes out the potential of a charged defect's images, as Kumagai and Oba's point charges (Phys. Rev. B 89, 195205) in the crystal's calculated static permittivity. Bader charges are from critic2, with the smooth valence density summed in the whole density's basins, so they can differ from all-electron ones. The warm-ups start from neutral atoms' density, which in a charged cell draws a harmless warning from VASP's mixer (BRMIX).", "definitions": "A positive shift is to a higher binding energy. It's that between two peaks of one sample, with one Fermi level, in the limit of few defects. A defect that moves the Fermi level also moves all the peaks together, which isn't counted. A charged defect's own potential is counted, with no screening by free carriers or by a nearby defect of the other sign. The initial-state part is from the Kohn–Sham core level in the ground state, and the screening part is the rest, which is negative where the electrons screen the hole better than at the reference. The final state is the one that an SCF with a closed shell reached, and there are no satellites, widths or intensities. Few atoms lie beside a dilute defect, so a shift doesn't show that its peak could be seen. A small v is a vacancy.", "lab_check": "This method missed its lab check, whose mark was a mean miss of 25%. On 36 shifts of a host's atom with one or two known bonds changed, r²SCAN's mean miss was 0.63 eV, or 56% of the measured shifts' mean size (59% in HSE06 and 52% in PBEsol). Of the 34 that were measured at 0.3 eV or more, it gave 33 the right sign and 1 almost no shift, but it gave the smaller shift of Si–H in silicon the wrong sign. All are lines of O, C, Si, Ge or As, so no metal's line was checked, and none was measured at a lone defect in a bulk crystal. They are of the same bond at a surface, at an interface or in a film, where its strain, screening and charge differ. Our shift was too large in 13 of the 14 where our defect was charged (mostly O–H), and too small in 15 of the 22 where it was neutral. On 6 shifts between two forms of a guest, mostly in heavily doped or implanted samples, r²SCAN's mean miss was 2.55 eV (89%), with every sign right. Most of that miss is from two shifts in SiO₂ between forms of opposite charge, which it made about 2.5 times too large.", "known_error": "In our tests in r²SCAN, a cell about twice as large moved 35 shifts at 16 charged defects by a mean 0.02 eV (1.5% of their mean size) and at most 0.08, and 12 shifts at 6 neutral ones by a mean 0.04 eV (6%) and at most 0.15, at a deep defect in silicon. A cutoff of 600 eV with harder PAW files for the light elements moved 20 shifts by a mean 0.01 eV (0.7%). Like atoms' core levels in the perfect cells differ by up to 0.04 eV, and mostly by under 0.01, so a shift of under 0.1 eV means little. Searching 61 defects again, with three times the random moves, found a lower state at 7 of their 183 stable charges (4%).", "notes": ["La's own line isn't given, as charge that falls into its 4f shell splits that line."], "lines": [{"line": "Ti 2p", "atom": "Ti2", "which": "the defect's own Ti", "neighbours_in_r²SCAN": "7 O at 1.81 to 2.58 Å", "Bader_charge_in_r²SCAN_e": 2.3, "against": "the line of Ti_Hf(0) in the same crystal", "shift_eV": {"r²SCAN": -0.32, "HSE06": -0.34, "PBEsol": -0.31}, "agreement_between_methods": "The three methods agree on the sign. They span 0.03 eV, or 9% of their mean size.", "parts_in_r²SCAN_eV": {"initial_state": -0.44, "screening": 0.12}, "alignment_and_images_included_in_r²SCAN_eV": -0.05, "reference_sites_in_r²SCAN": [{"neighbours": "7 O at 1.87 to 2.41 Å", "Bader_charge_e": 2.32}]}, {"line": "O 1s", "atom": "O3", "which": "the O whose bonds the defect changes most, or one of several such, which is on or near a site of its own, 1.8 Å from the nearest part of the defect", "neighbours_in_r²SCAN": "1 Ti at 1.81 Å, 1 Zr at 2.22 Å and 1 La at 2.44 Å", "Bader_charge_in_r²SCAN_e": -1.21, "against": "the line of O on the same kind of site in the perfect crystal", "shift_eV": {"r²SCAN": -0.19, "HSE06": -0.18, "PBEsol": -0.18}, "shift_from_the_mean_line_of_all_its_sites_eV": {"r²SCAN": -0.41, "HSE06": -0.42, "PBEsol": -0.41}, "agreement_between_methods": "The three methods agree on the sign. They span 0.01 eV, or 5% of their mean size.", "parts_in_r²SCAN_eV": {"initial_state": 0.17, "screening": -0.36}, "alignment_and_images_included_in_r²SCAN_eV": -0.09, "reference_sites_in_r²SCAN": [{"share": 0.25, "neighbours": "2 Hf at 2.12 to 2.24 Å and 2 Zr at 2.15 to 2.26 Å", "Bader_charge_e": -1.34, "shift_from_the_mean_eV": 0.21}, {"share": 0.25, "neighbours": "2 Hf at 2.13 to 2.25 Å and 2 Zr at 2.13 to 2.26 Å", "Bader_charge_e": -1.34, "shift_from_the_mean_eV": 0.23}, {"is_this_atom's": true, "share": 0.25, "neighbours": "2 Hf at 2.04 to 2.13 Å and 1 Zr at 2.17 Å", "Bader_charge_e": -1.32, "shift_from_the_mean_eV": -0.22}, {"share": 0.25, "neighbours": "2 Zr at 2.04 to 2.16 Å and 1 Hf at 2.13 Å", "Bader_charge_e": -1.32, "shift_from_the_mean_eV": -0.22}]}, {"line": "O 1s", "atom": "O15", "which": "of the O at and around the defect, the one with the largest initial-state shift, which is on or near a site of its own, 2.6 Å from the nearest part of the defect", "neighbours_in_r²SCAN": "1 Hf at 2.05 Å, 2 Zr at 2.08 to 2.15 Å and 1 Ti at 2.58 Å", "Bader_charge_in_r²SCAN_e": -1.3, "against": "the line of O on the same kind of site in the perfect crystal", "shift_eV": {"r²SCAN": -0.58, "HSE06": -0.6, "PBEsol": -0.56}, "shift_from_the_mean_line_of_all_its_sites_eV": {"r²SCAN": -0.36, "HSE06": -0.36, "PBEsol": -0.33}, "agreement_between_methods": "The three methods agree on the sign. They span 0.04 eV, or 7% of their mean size.", "parts_in_r²SCAN_eV": {"initial_state": -0.52, "screening": -0.06}, "alignment_and_images_included_in_r²SCAN_eV": -0.09, "reference_sites_in_r²SCAN": [{"share": 0.25, "neighbours": "2 Hf at 2.12 to 2.24 Å and 2 Zr at 2.15 to 2.26 Å", "Bader_charge_e": -1.34, "shift_from_the_mean_eV": 0.21}, {"is_this_atom's": true, "share": 0.25, "neighbours": "2 Hf at 2.13 to 2.25 Å and 2 Zr at 2.13 to 2.26 Å", "Bader_charge_e": -1.34, "shift_from_the_mean_eV": 0.23}, {"share": 0.25, "neighbours": "2 Hf at 2.04 to 2.13 Å and 1 Zr at 2.17 Å", "Bader_charge_e": -1.32, "shift_from_the_mean_eV": -0.22}, {"share": 0.25, "neighbours": "2 Zr at 2.04 to 2.16 Å and 1 Hf at 2.13 Å", "Bader_charge_e": -1.32, "shift_from_the_mean_eV": -0.22}]}], "structure_in_r²SCAN": {"shape": "One La lies on a 7-fold site of Hf, with 8 O at 2.21 to 2.96 Å. One Ti lies on a 7-fold site of Hf, with 7 O at 1.81 to 2.58 Å. Those two atoms are 3.78 Å apart.", "largest_force_eV_per_Å": 0.03, "triplet_above_the_closed_shell_at_this_structure_and_k_point_eV": 3.84, "nearest_and_most_shifted_atoms": {"columns": "atom, x, y and z (Å from the defect's middle), Bader charge (e), and initial-state shift (eV; O 1s, Ti 2p and Zr 3d) from its own site in the perfect crystal, or for one of the defect's own atoms from its reference", "rows": ["La1 -1.416 -1.255 -0.003 +2.15 –", "Ti2 1.416 1.255 0.003 +2.30 -0.44", "O3 0.569 -0.103 -0.842 -1.21 +0.17", "O4 1.829 0.318 1.678 -1.28 +0.11", "O5 3.100 0.355 -0.701 -1.28 -0.07", "O6 2.290 2.615 -1.260 -1.32 -0.02", "O7 -0.037 2.250 1.122 -1.32 -0.11", "O8 2.571 2.679 1.227 -1.32 -0.12", "O9 -2.349 0.522 -0.936 -1.31 -0.45", "O10 -2.828 -2.502 1.326 -1.33 -0.33", "O11 -0.745 -0.366 2.098 -1.30 -0.32", "O12 -0.162 -2.802 -1.361 -1.35 -0.33", "O13 -3.041 -2.495 -1.362 -1.33 -0.25", "O14 -0.013 -2.802 1.315 -1.33 -0.33", "O15 -0.405 2.426 -1.406 -1.30 -0.52", "O16 -3.362 0.248 1.644 -1.35 +0.01", "Zr17 -1.690 1.372 -2.654 +2.65 -0.47", "O18 -2.988 2.830 -1.316 -1.33 -0.37"]}, "references": {"Ti_Hf(0)": "One Ti lies on a 7-fold site of Hf, with 7 O at 1.87 to 2.41 Å."}, "primitive_cell_Å": ["0.0000 5.0511 0.0000", "-0.0077 0.0000 5.0781", "5.2654 0.0000 -0.0080"], "supercell_matrix": [[-2, 1, -1], [1, -2, -1], [-1, -2, 1]], "nearest_image_Å": 12.5}, "run_times": ["r²SCAN relaxation in VASP, with core levels and a triplet's single point, 2 runs (144 atoms): 1,481 to 2,182 s each on 16 vCPUs (AMD EPYC, Intel Xeon).", "r²SCAN relaxation of the perfect cell in VASP, with core levels (144 atoms): 748 s on 16 vCPUs (AMD EPYC).", "r²SCAN single point in VASP, and its Bader charges in critic2, 3 runs (144 atoms): 225 to 267 s each on 16 vCPUs (AMD EPYC, Intel Xeon).", "r²SCAN single points without a core hole and with each, in VASP, from a semilocal warm-up, 3 runs (144 atoms): 959 to 1,975 s each on 16 vCPUs (AMD EPYC, Intel Xeon).", "HSE06 single point without a core hole, in VASP, from a semilocal warm-up, 3 runs (144 atoms): 1,276 to 2,120 s each on 16 vCPUs (AMD EPYC, Intel Xeon).", "HSE06 single point with a core hole, in VASP, from a semilocal warm-up, 8 runs (144 atoms): 953 to 20,339 s each on 16 vCPUs (AMD EPYC, Intel Xeon).", "PBEsol single points without a core hole and with each, in VASP, from a semilocal warm-up, 3 runs (144 atoms): 306 to 906 s each on 16 vCPUs (AMD EPYC, Intel Xeon).", "PBEsol single point without a core hole, in VASP, from a semilocal warm-up (144 atoms): 122 s on 16 vCPUs (AMD EPYC)."]}